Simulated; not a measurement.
{"formula": "LiInNpBr6", "space_group": "P-31c", "property": "magnetic ground state among collinear orders", "method": {"name": "r²SCAN+rVV10", "program": "dft", "known_error": "On compounds of Ce, Yb and the actinides in our tests, it told rightly whether a magnet has a net moment or is an antiferromagnet in 29 of 41, and gave moments to 30 of 43 that have no magnetic order."}, "notes": ["The moments are spins alone, and a site's is that within a sphere whose radius is about 0.4 of its atom's shortest bond.", "The values with spin–orbit coupling rest on a further run, with no atom moved and the spins started along c. All the others leave it out. A small change in an actinide's spin doesn't show that the coupling matters little.", "A partly filled 5f shell has several states in r²SCAN, and a calculation can end in one that is up to 0.1 eV per atom above the lowest, with another gap and another ranking of the magnetic orders.", "The moments on neptunium are the spins alone, without the orbital moment, which opposes the spin and is usually as large or larger. The real moments on neptunium, and their order, may be quite different, or they may vanish.", "r²SCAN puts the filled 5f levels of neptunium too high and the empty ones too low, so the real gap may be much wider than r²SCAN's, as it was by 1.5 to 2 eV in our tests of three dioxides."], "caution": "Some of these results are doubtful; see the notes after them.", "values": {"magnetic_order": "antiferromagnetic", "kind_of_order_is_decided_in_this_method": false, "net_moment_μB_per_formula_unit": 0.0, "site_moments_μB": {"Np": [3.02, -3.02]}, "with_spin_orbit": {"sizes_of_spin_moments_μB": {"Np": 2.86}}, "without_it_on_the_same_k_points": {"sizes_of_spin_moments_μB": {"Np": 3.02}}, "list_of_orders": [{"order": "the ground state's order (spins opposed in none of the Np–Np pairs at 7.05 Å and all at 7.98 Å)", "energy_meV_per_magnetic_atom": -0.4}, {"order": "spins opposed in none of the Np–Np pairs at 7.05 Å and half at 7.98 Å", "energy_meV_per_magnetic_atom": -0.2}, {"order": "parallel spins", "energy_meV_per_magnetic_atom": 0}, {"order": "spins opposed in 2/3 of the Np–Np pairs at 7.05 Å and 1/3 at 7.98 Å", "energy_meV_per_magnetic_atom": 0.1}]}, "structure": {"cell": {"a": 7.07, "c": 13.732}, "sites": [["Li", "2c", "1/3", "2/3", 0.25], ["In", "2b", 0, 0, 0], ["Np", "2d", "2/3", "1/3", 0.25], ["Br", "12i", -0.0036, 0.3631, 0.6345]], "relaxed_in": "r²SCAN+rVV10", "starting_structure": "a calculated one from the Alexandria database"}, "ground_state": {"method": "r²SCAN+rVV10", "program": "dft", "energy_above_hull_meV_per_atom": 107}, "notes_on_the_results": {"notes": ["By their coarse meshes of k-points, the list's energies can be several meV off.", "The magnetic order is undecided, since the lowest states are too close to rank with confidence. One of them has a net moment of 3.0 μB per formula unit, and the values are for another. Spins are parallel out to 7.07 Å, and opposed in all of the Np–Np pairs at 7.99 Å and in all at 10.67 Å. The spins form alternating (001) layers, 6.9 Å apart. With its spins parallel, the net moment is 3.00 μB per formula unit, which counts the spin outside the spheres too. The spins lie 7.1 Å or more apart and hardly couple, so they would be paramagnetic at all but the lowest temperatures.", "This is the lowest state found from six collinear starts. The list's distances and energies, per Np, are from rougher runs with fewer k-points, on the structure relaxed from parallel spins. With the two compared states relaxed and with the full k-points, this state lies 0.3 meV per Np below parallel spins. The gap depends on the order: in r²SCAN+rVV10 and on the same k-points, another state, with a net moment of 3.0 μB per formula unit, has a gap that is 0.08 eV narrower. The list leaves out further states, from +0.4 up."]}}